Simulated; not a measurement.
{"formula": "Zr4RhAg", "space_group": "Cmmm", "property": "relaxed structure and formation energy", "method": {"name": "r²SCAN", "program": "dft", "known_error": "On alloys and other crystals with few anions or none in our tests, it missed measured formation enthalpies by 0.05 eV per atom and volumes by 1.5% on average. Its competing phases and elements may have used any of our builds. Put on one zero, their energies agreed within 0.13 meV per atom in nine of ten, but about one magnetic run in fifty ended in another state."}, "notes": ["A learned potential took the relaxation's first steps, and DFT finished it. No distortion of lower symmetry was looked for, except any that an order of spins or orbitals brings, so the crystal may be unstable against one.", "The hull is built from a list of measured and predicted phases of these elements, in the same method. Most of those were relaxed by a learned potential and then loosely by DFT, which in a few left the potential's cell as it was.", "In our tests the cohesive energies of 22 transition metals missed by 0.4 eV per atom on average, and a compound carries its elements' errors in proportion.", "The states at the Fermi level are averaged over about 0.1 eV.", "A label such as Zr1 counts that element's sites, in the structure's order.", "The formation energy is relative to ω-Zr (lower in r²SCAN than its usual form), fcc Rh and fcc Ag."], "caution": "Some of these results are doubtful; see the notes after them.", "structure": {"cell": {"a": 4.71, "b": 10.906, "c": 4.714}, "sites": [["Zr", "4i", 0, 0.3433, 0], ["Zr", "4j", 0, 0.1568, 0.5], ["Rh", "2a", 0, 0, 0], ["Ag", "2c", 0.5, 0, 0.5]], "relaxed_in": "r²SCAN", "before_relaxation": {"source": "a calculated one from the Open Quantum Materials Database", "space_group": "Cmmm", "cell": {"a": 4.721, "b": 10.929, "c": 4.728}, "sites": [["Zr", "4i", 0, 0.3428, 0], ["Zr", "4j", 0, 0.1574, 0.5], ["Rh", "2a", 0, 0, 0], ["Ag", "2c", 0.5, 0, 0.5]]}}, "values": {"formation_energy_eV_per_atom": -0.321, "energy_above_hull_meV_per_atom": 27, "cohesive_energy_eV_per_atom": 5.5, "band_gap_eV": 0.0, "states_at_fermi_level_per_eV_per_atom": 0.49, "unenhanced_sommerfeld_coefficient_mJ_per_K2_per_mol_of_atoms": 1.16, "density_g_per_cm3": 7.9, "volume_Å3_per_atom": 20.18, "magnetic_order": "none", "dimensions_of_bonding": 3, "is_polar": false, "nearest_neighbours_Å": {"Zr–Ag": 2.91, "Zr–Rh": 2.91}, "neighbours": {"Zr1": "2 Rh at 2.91 Å, 2 Ag at 2.91 Å and 9 Zr (4 at 3.11, 4 at 3.33 and 1 at 3.42 Å)", "Zr2": "2 Ag at 2.91 Å, 2 Rh at 2.91 Å and 9 Zr (4 at 3.11, 4 at 3.33 and 1 at 3.42 Å)", "Rh": "8 Zr at 2.91 Å and 4 Ag at 3.33 Å", "Ag": "8 Zr at 2.91 Å and 4 Rh at 3.33 Å"}, "lowest_mixture_of_other_formulas": [{"formula": "Zr8Rh3Ag", "space_group": "P4/mmm", "share_of_atoms": 0.667, "formation_energy_eV_per_atom": -0.469, "structure_is_by_analogy": true}, {"formula": "Zr2Ag", "space_group": "I4/mmm", "share_of_atoms": 0.333, "formation_energy_eV_per_atom": -0.097, "structure_is_from": "the Materials Project"}], "energy_above_that_mixture_meV_per_atom": 25}, "notes_on_the_results": {"notes": ["The crystal lies 27 meV per atom above another structure of this formula, one from OQMD in space group P4/mmm. That structure has a formation energy of −0.347 eV per atom and 20.4 Å³ per atom, and is listed with 6 atoms in its primitive cell. On its own mesh of k-points, that structure's gap is zero in r²SCAN.", "No lower state came from starting with parallel or opposed spins."]}, "run_times": {"relaxation_and_ground_state": ["The learned potential PET-MAD, first guess at the structure, which DFT may not use (6 atoms): 18 s on 4 vCPUs (AMD EPYC).", "r²SCAN single point, 8 runs: from 9 s (6 atoms, 96 k-points, spin-polarised) to 31 s (12 atoms, 144 k-points, spin-polarised, light settings) on 4 vCPUs (Intel Xeon), summing to 2.2 min.", "r²SCAN single point, 2 runs (12 atoms, 144 k-points, spin-polarised, light settings): 11 to 12 s each on 16 vCPUs.", "r²SCAN relaxation (6 atoms, 320 k-points, 6 steps): 21 s on 4 vCPUs (Intel Xeon).", "r²SCAN single point with band energies (6 atoms, 420 k-points, bands at 268 k-points): 5 s on 16 vCPUs (AMD EPYC).", "Together these used 19 vCPU-minutes."]}}